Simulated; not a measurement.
{"film": "amorphous In–Zn oxide (In:Zn = 1:2)", "defect": "an oxygen vacancy", "method": "Plane-wave PAW DFT in VASP 6.6.1, with the potentials In_d, Ga_d_GW, Zn, O and H, at 450 eV, in a periodic amorphous cell of about 72 metal atoms, made self-consistent at the one k-point (¼, ¼, ¼). Each run begins with a rough one in PBEsol, which in a charged cell gives a BRMIX warning, as it starts from neutral atoms. Every run is a single point at a structure that r²SCAN relaxed in our DFT code, in a cell that a learned potential had quenched. A defect's structure is a minimum from a search about one site. It needn't be the lowest there, nor its charge the stable one. The cell has one defect for about 100 O, and a uniform background cancels any charge. Its O are matched to the perfect film's by the least movement, which also names any vacant site, and a distance from the defect is from the nearest of that site and its H. The O K edge is the absorption of X-rays by one O's 1s electron, in the dipole approximation, as the mean of three polarisations. The cell is made self-consistent, without spin, with a whole 1s electron or half of one taken from that O and from the cell, in the meta-GGA r²SCAN or LAK. With that density held, the empty levels are found at four special k-points. A line's energy is its level, plus the cost in total energy of the whole hole in the same functional, plus one constant for each method, which puts crystalline ZnO's highest peak at 537.6 eV, the median of seven published spectra, which span 1.1 eV. Lines are Gaussians, 1 eV wide at half height, and there are no vibrations or excitations of a second electron. Everything is for 528 to 548 eV. The edge is where the cross-section first reaches 0.25 Mb, the mean energy is weighted by it, and a peak is a maximum that stands out by 3% of the highest. An initial-state shift is the depth of r²SCAN's 1s level with no hole, less the mean in the perfect cell. For that, the levels of the half of the atoms that lie furthest from the defect are aligned with the perfect cell's. The O is the hydroxyl's, or at a vacancy the one within 4 Å whose level the vacancy changes most, up or down. It's compared with the O at the same site of the perfect film. A film's spectrum would be the mean over all its O. The initial-state shifts aren't corrected for the charged defect's periodic images or background. In, Ga and Zn count as bonded to O within 2.65, 2.35 and 2.5 Å, and to H within 2.45, 2.2 and 2.25, and H to O within 1.3.", "film's_making": "The film is modelled by 7 cubic, periodic and stoichiometric cells of 156 atoms, with no surface and no hydrogen of their own. A learned potential cooled each from a melt, at 10 K/ps from 1,900 to 700 K, at no pressure. 1 more of this film's cells was dropped for beginning to crystallise. r²SCAN relaxed the cells to zero pressure, though a cube keeps a shear stress of about 1 GPa, and aged them: it put a vacancy (neutral, and +2) or a proton at each O, or a hydride beside each metal atom, relaxed, undid that and relaxed again, and kept any form that was over 0.04 eV lower with no O–O or metal–metal bond. A wider search can still find lower ones. A sputtered or ALD film isn't made so, and its structure may differ.", "known_errors": "At three sites in r²SCAN with a whole hole, a 3×3×3 mesh in place of the four k-points changed the cross-section by 1% on average, and moved the edge and peaks by at most 0.1 eV, though a faint peak can come or go. No larger cell was tried, and no second code has repeated a spectrum.", "lab_check": "Six measured peaks of crystalline β-Ga₂O₃, In₂O₃ and Mg(OH)₂ were compared with our nearest ones. On the scale that we had fixed beforehand, from the highest peaks of ZnO and MgO, r²SCAN's with a whole hole were 1.0 eV off on average, or 30% of the peaks' spacing, which misses our bar of 15%. That matched different peaks of MgO, so after seeing the spectra we set the scale here on ZnO alone. On it the miss is 0.5 eV (15%) with a whole hole in either functional, which is no fresh test. Half a hole does as well on the oxides, but gives no separate first peak in the hydroxide. The heights weren't checked, and we found no measured spectrum of a film like these or of a defect.", "series": "O K edges: oxygen vacancies in amorphous In–Zn oxide (In:Zn = 1:2)", "cell": {"name": "cell 1, site 143", "atoms_with_no_defect": "In24 Zn48 O84", "side_Å": 12.46, "film's_density_g/cm³": 6.17}, "charge": "+2", "metals_about_the_vacant_site_in_the_perfect_film": "In2Zn2", "atoms_within_4_Å_of_the_defect_or_described_below,_by_their_numbers_in_this_cell,_xyz_in_Å": "the vacant site: 0.00 0.00 0.00; In 5: -1.01 -1.97 0.26; Zn 25: 0.18 1.94 1.13; Zn 29: -0.92 0.04 -2.25; O 141: 1.97 1.34 0.72; In 21: 2.38 -0.69 0.64; O 144: -0.58 -1.76 -1.84; O 102: 1.22 -2.35 0.16; O 133: -1.20 -1.11 2.19; O 136: -1.81 1.70 1.36; O 154: 0.15 1.52 -2.56; O 121: 2.67 -0.67 -1.61; O 110: -3.02 -1.25 0.33; Zn 56: -2.82 0.04 1.81; Zn 31: 0.13 -0.19 3.36; In 10: 1.53 -2.43 -2.04; O 111: 1.84 -1.07 2.85; Zn 70: 1.85 0.44 -3.02; O 132: 0.01 3.59 0.18; O 143: 0.20 1.76 3.17; Zn 51: -2.95 2.41 -0.02; O 103: -2.79 -0.35 -2.60", "about_this_form": ["The film doesn't go back once this defect is undone, so its changes include a lasting rearrangement."], "O": "atom 144", "is": "the most changed O within 4 Å", "neighbours_(and_how_many_O_each_metal_has)": "Zn at 1.88 Å (3 O), In at 2.16 Å (5 O), In at 2.23 Å (6 O), In at 2.51 Å (6 O)", "from_the_defect_Å": 2.62, "in_the_perfect_film": "Zn at 1.96 Å (4 O), Zn at 2.05 Å (4 O), In at 2.22 Å (6 O), In at 2.24 Å (5 O)", "moved_from_there_Å": 0.42, "initial-state_shift_in_r²SCAN_eV": 0.43, "of_which_the_change_from_the_perfect_film_eV": 0.96, "absorption_in_the_perfect_film": {"cross-section_in_Mb_at_every_0.5_eV_from_528_eV": {"r²SCAN, whole hole": "0.00 0.00 0.00 0.01 0.02 0.06 0.16 0.32 0.54 0.77 0.80 0.68 0.63 0.60 0.57 0.55 0.59 0.71 0.82 0.88 0.88 0.82 0.74 0.67 0.59 0.53 0.50 0.49 0.46 0.47 0.47 0.46 0.43 0.39 0.36 0.35 0.35 0.35 0.34 0.33 0.32", "r²SCAN, half a hole": "0.00 0.00 0.01 0.03 0.06 0.13 0.24 0.39 0.61 0.78 0.79 0.75 0.71 0.65 0.59 0.57 0.66 0.76 0.86 0.96 1.00 0.96 0.94 0.87 0.78 0.74 0.68 0.59 0.57 0.56 0.57 0.56 0.51 0.46 0.45 0.44 0.42 0.43 0.41 0.39 0.36", "LAK, whole hole": "0.00 0.00 0.00 0.01 0.03 0.07 0.17 0.33 0.55 0.77 0.77 0.66 0.61 0.58 0.55 0.54 0.58 0.70 0.79 0.84 0.85 0.79 0.71 0.64 0.57 0.51 0.49 0.48 0.46 0.46 0.46 0.45 0.42 0.38 0.35 0.35 0.35 0.35 0.34 0.32 0.31"}, "peaks_in_eV_(and_Mb)": {"r²SCAN, whole hole": "532.8 (0.82), 537.8 (0.89)", "r²SCAN, half a hole": "532.7 (0.80), 537.9 (1.00)", "LAK, whole hole": "532.7 (0.80), 537.9 (0.85)"}, "edge_eV": {"r²SCAN, whole hole": 531.31, "r²SCAN, half a hole": 531.05, "LAK, whole hole": 531.28}, "mean_energy_eV": {"r²SCAN, whole hole": 538.59, "r²SCAN, half a hole": 538.75, "LAK, whole hole": 538.58}}, "absorption_with_the_defect": {"cross-section_in_Mb_at_every_0.5_eV_from_528_eV": {"r²SCAN, whole hole": "0.00 0.00 0.00 0.00 0.03 0.13 0.26 0.45 0.63 0.76 0.90 0.84 0.65 0.54 0.53 0.57 0.62 0.66 0.67 0.71 0.68 0.63 0.66 0.63 0.56 0.48 0.43 0.42 0.43 0.43 0.42 0.41 0.43 0.44 0.42 0.37 0.34 0.35 0.36 0.35 0.35", "r²SCAN, half a hole": "0.00 0.00 0.00 0.02 0.07 0.18 0.37 0.57 0.70 0.87 0.96 0.85 0.71 0.66 0.66 0.69 0.71 0.75 0.83 0.81 0.74 0.79 0.81 0.75 0.68 0.58 0.53 0.52 0.52 0.51 0.48 0.49 0.53 0.54 0.48 0.43 0.41 0.42 0.41 0.39 0.39", "LAK, whole hole": "0.00 0.00 0.00 0.01 0.06 0.18 0.29 0.45 0.60 0.73 0.85 0.79 0.62 0.54 0.54 0.56 0.62 0.64 0.63 0.66 0.63 0.59 0.63 0.62 0.54 0.47 0.42 0.42 0.43 0.43 0.41 0.40 0.41 0.43 0.41 0.37 0.34 0.34 0.36 0.35 0.34"}, "peaks_in_eV_(and_Mb)": {"r²SCAN, whole hole": "533.1 (0.91), 537.6 (0.71), 539.1 (0.66)", "r²SCAN, half a hole": "532.9 (0.96), 537.1 (0.84), 538.8 (0.81), 544.3 (0.54)", "LAK, whole hole": "533.1 (0.86), 537.6 (0.66), 539.2 (0.64), 544.5 (0.43)"}, "edge_eV": {"r²SCAN, whole hole": 530.96, "r²SCAN, half a hole": 530.71, "LAK, whole hole": 530.84}, "mean_energy_eV": {"r²SCAN, whole hole": 538.4, "r²SCAN, half a hole": 538.42, "LAK, whole hole": 538.38}}, "change_from_the_perfect_film_eV": {"edge": {"r²SCAN, whole hole": -0.35, "r²SCAN, half a hole": -0.34, "LAK, whole hole": -0.44}, "mean energy": {"r²SCAN, whole hole": -0.18, "r²SCAN, half a hole": -0.34, "LAK, whole hole": -0.2}}, "run_times": ["r²SCAN ground state, with core levels and field gradients, in VASP, 2 runs (155 to 156 atoms): 562 to 585 s each on 16 vCPUs (AMD EPYC).", "r²SCAN single point with a core hole, and its absorption at that density, in VASP, 2 runs (155 to 156 atoms): 1,442 to 1,474 s each on 16 vCPUs (Intel Xeon).", "r²SCAN single point with half a core hole, and its absorption at that density, in VASP, 2 runs (155 to 156 atoms): 1,301 to 1,688 s each on 16 vCPUs (AMD EPYC, Intel Xeon).", "LAK single point with a core hole, and its absorption at that density, in VASP, 2 runs (155 to 156 atoms): 1,471 to 1,784 s each on 16 vCPUs (AMD EPYC).", "LAK ground state, with core levels and field gradients, in VASP, 2 runs (155 to 156 atoms): 760 to 831 s each on 16 vCPUs (AMD EPYC, Intel Xeon)."]}